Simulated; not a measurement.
{"case": "O as an interstitial at the interface of TiSi(101) on Si(001)", "method": "The results below are calculated by density functional theory, and not measured. Each follows the name of its functional. The learned potential PET-MAD relaxed 262 starting structures. From its lowest, the roomiest holes and displacements of the best, r²SCAN in our DFT code (PAW, 500 eV, Gaussian smearing of 0.1 eV) relaxed 34 to 0.02 eV/Å on a shifted 3×3 k-mesh, and gave the listed sites' values on 6×6. The slab has a dipole correction. Its two ends are held, at the distance that PET-MAD's relaxation or else the clean cell gave, unless r²SCAN's stress across it was over 0.3 GPa and so reset that. HSE06, also in our DFT code, ran on the whole cell at r²SCAN's structures. Its value is its difference from r²SCAN on 4×4, added to r²SCAN's. Taking that on 3×3 instead moves the energies and shifts that are given by up to 0.02 eV. For 3 of HSE06's sites our DFT code warned that a state with a gap or unpaired electrons might lie lower, which wasn't pursued. Band edges are the bulk crystal's in the same functional, placed in the cell by the potential at its atoms. For the lower density, only each region's lowest site, and any undistorted rival of a distorted one, were relaxed again by r²SCAN in a wider cell, with spin where they had it and values on 3×3. The meshes leave a change of under about 0.03 eV between the densities unresolved. A site has spin only where a moment is given. Nothing has spin–orbit coupling.", "check_against_measurements": "This method failed its check against measurements: r²SCAN missed 14 segregation and partition energies at silicides and germanides by 0.46 eV (root mean square), against 0.28 eV for guessing zero, though nearly all of those rest on one study each and about half weren't at equilibrium. Its shifts at the lowest site missed 22 measured changes in the effective barrier, mostly at unknown densities of dopant, by 0.26 eV, against 0.29 eV for guessing no change, and had the right sign for only 11 of the 15 that were 0.1 eV or more. No measurement tested the segregation energy from the semiconductor's interior, which site is lowest, the barriers themselves, or any value in HSE06 or at the lower density.", "numerical_checks": "In 24 cases at contacts, r²SCAN single points in VASP came within 0.08 eV of our DFT code's for one segregation energy each and any shift, and a finer k-mesh moved those by up to 0.04 eV. A longer search found no lower site for that energy but for a form of Se in Si that only a dense sheet can take. A slab thinner by a fifth moved four dopants' energies at one contact by up to 0.07 eV from the semiconductor's interior and 0.13 eV from the metal's.", "limits": "This is one ordered interface at 0 K, with one dopant atom in each cell. It has no steps, dislocations, vacancies, clusters or second phases, which can dominate a real sample, and nothing tests whether so much of the dopant would dissolve.", "interface": "Calculated figures here are r²SCAN's, unless another method is named. TiSi (FeB type, space group Pnma, with a = 6.51, b = 3.63 and c = 4.99 Å before straining) is laid with its (101) face on Si(001), and its [0 1 0] direction along the semiconductor's [1 −1 0]. The semiconductor has r²SCAN's own lattice, and the contact is strained to fit it, by +6.0% along that direction and −6.1% across it. This orientation was picked because it fits a small cell, and needn't be the one in which a real film grows. The Si ends in a plane of 4 Si, with 2 bonds between those atoms. The next plane has 4 Si and 2 Ti, and the one over it 4 Si and 2 Ti. The bonds from the semiconductor to the contact, up to 1.2 times the sum of the covalent radii, are 8 Si–Ti of 2.70 to 2.83 Å and 2 Si–Si of 2.55 Å. The slab has 30 Å of the semiconductor under 13 Å of the contact. The contact's far face is held on the strained crystal's sites, and is bare. Hydrogen closes every bond of the semiconductor's far face. The learned potential PET-MAD searched over where each crystal ends and how the two lie, with single atoms of Ti and Si added or removed, and r²SCAN relaxed 10 of its lowest structures. The lowest of those was taken. Short anneals with that potential then found no lower arrangement of the same atoms. The search may have missed a lower structure, and kept only abrupt ones, so any mixing or further reaction of the two crystals is left out. The structure wasn't compared with a measured one.", "definitions": "The segregation energy is that of the cell with O on the lowest site found at the interface, less that with it on the lowest found in one side's interior, both as an interstitial. It is negative where the dopant prefers the interface, which reaches from about 2.7 Å under the boundary to 4.0 Å over it. The boundary is the height at which Si, below, meets TiSi. The energies in sites count from that lowest site at the interface. Every cell is neutral and has one dopant, so in an interior too the dopants form a sheet. Its carriers can pass to the other side, 1 to 2 nm away, so that reference isn't a bulk crystal's at a set Fermi level. The shift is the doped cell's barrier for electrons less the clean cell's, from the electrostatic potential at the deep atoms of each side, so that it includes any band bending in the first 1 to 2 nm. The barrier for holes changes by as much the other way. A barrier lies between the Fermi level and a band edge of bulk Si, and is negative where the Fermi level is in that band. O was also tried in place of Si or Ti, with DFT only where the potential put that near the lowest. Sites that replace different atoms are compared at the chemical potentials that the crystals Si and TiSi set.", "warnings": ["Some of these results are doubtful; see the notes after them."], "dopant_density_in_1e14_per_cm2": 1.69, "segregation_energy_eV": {"from the interior of Si": {"r2SCAN": -0.31, "HSE06": -0.28}, "from the interior of TiSi": {"r2SCAN": -1.12, "HSE06": -1.22}}, "electron_barrier_shift_eV": {"r2SCAN": -0.07, "HSE06": -0.08}, "lowest_site_at_the_interface": {"relaxed_in": "r2SCAN", "place": "the interface", "sort": "as an interstitial", "height_over_the_boundary_A": -1.3, "neighbours": "2 Si at 1.68 to 1.69 Å and 1 Ti at 2.12 Å"}, "partition_energy_eV": {"inside TiSi less inside Si": {"r2SCAN": 0.81, "HSE06": 0.94}}, "barriers_eV": {"r2SCAN": {"clean": {"for electrons": 0.44, "for holes": 0.34}, "doped": {"for electrons": 0.37, "for holes": 0.41}}, "HSE06": {"clean": {"for electrons": 0.6, "for holes": 0.56}, "doped": {"for electrons": 0.52, "for holes": 0.64}}}, "at_a_lower_density_in_r2SCAN": {"dopant_density_in_1e14_per_cm2": 0.84, "segregation_energy_eV": {"from the interior of Si": -0.26, "from the interior of TiSi": -1.13}, "electron_barrier_shift_eV": -0.04, "neighbours_at_the_interface": "2 Si at 1.68 to 1.69 Å and 1 Ti at 2.11 Å"}, "over_all_sorts_of_site_in_r2SCAN": {"lowest_sort": {"at the interface": "as an interstitial", "inside Si": "as an interstitial", "inside TiSi": "in place of Si"}, "segregation_energy_eV": {"from the interior of Si": -0.31, "from the interior of TiSi": -0.92}, "electron_barrier_shift_eV": -0.07}, "sites": [{"relaxed_in": "r2SCAN", "place": "the interior of Si", "sort": "as an interstitial", "height_over_the_boundary_A": -14.5, "neighbours": "2 Si at 1.62 to 1.63 Å", "counts_as_the_interface": false, "energy_eV": {"r2SCAN": 0.31, "HSE06": 0.28}}, {"relaxed_in": "r2SCAN", "place": "the interior of Si", "sort": "as an interstitial", "height_over_the_boundary_A": -12.6, "neighbours": "2 Si at 1.62 to 1.63 Å", "counts_as_the_interface": false, "energy_eV": {"r2SCAN": 0.31}}, {"relaxed_in": "r2SCAN", "place": "the interface", "sort": "as an interstitial", "height_over_the_boundary_A": -2.2, "neighbours": "2 Si at 1.62 to 1.63 Å", "counts_as_the_interface": true, "energy_eV": {"r2SCAN": 0.17}, "electron_barrier_shift_eV": {"r2SCAN": -0.07}}, {"relaxed_in": "r2SCAN", "place": "the interface", "sort": "as an interstitial", "height_over_the_boundary_A": -1.5, "neighbours": "2 Si at 1.63 to 1.67 Å", "counts_as_the_interface": true, "energy_eV": {"r2SCAN": 0.18}, "electron_barrier_shift_eV": {"r2SCAN": 0.04}}, {"relaxed_in": "r2SCAN", "place": "the interface", "sort": "as an interstitial", "height_over_the_boundary_A": -1.3, "neighbours": "2 Si at 1.63 to 1.66 Å", "counts_as_the_interface": true, "energy_eV": {"r2SCAN": 0.24}, "electron_barrier_shift_eV": {"r2SCAN": 0.1}}, {"relaxed_in": "r2SCAN", "place": "the interface", "sort": "as an interstitial", "height_over_the_boundary_A": -1.3, "neighbours": "2 Si at 1.68 to 1.69 Å and 1 Ti at 2.12 Å", "counts_as_the_interface": true, "energy_eV": {"r2SCAN": 0.0, "HSE06": 0.0}, "electron_barrier_shift_eV": {"r2SCAN": -0.07, "HSE06": -0.08}}, {"relaxed_in": "r2SCAN", "place": "the interior of TiSi", "sort": "as an interstitial", "height_over_the_boundary_A": 7.7, "neighbours": "1 Si at 1.66 Å and 3 Ti at 1.96 to 1.99 Å", "counts_as_the_interface": false, "energy_eV": {"r2SCAN": 1.12, "HSE06": 1.22}}, {"relaxed_in": "r2SCAN", "place": "the interior of TiSi", "sort": "in place of Si", "height_over_the_boundary_A": 7.8, "neighbours": "5 Ti at 1.92 to 2.27 Å", "replaces_atom": 132, "moved_off_that_site_A": 0.8, "counts_as_the_interface": false, "energy_eV": {"r2SCAN": 0.92}}, {"relaxed_in": "r2SCAN", "place": "the interior of TiSi", "sort": "as an interstitial", "height_over_the_boundary_A": 8.3, "neighbours": "1 Si at 1.67 Å and 3 Ti at 1.96 to 2.08 Å", "counts_as_the_interface": false, "energy_eV": {"r2SCAN": 1.2}}], "change_in_an_electrons_potential_energy": {"about": "In r²SCAN, with the dopant on that lowest site: the median over the other atoms in slices of 4 Å, against the deep atoms of Si.", "height_over_the_boundary_A": [-30, -27, -22, -18, -14, -10, -6, -2, 2, 6, 10, 13], "eV": [0.0, 0.0, 0.0, 0.0, 0.0, 0.0, -0.02, -0.02, 0.07, 0.07, 0.07, 0.07]}, "structures": {"about": "Cartesian positions in Å, both relaxed in r²SCAN. The doped one has the lowest site at the interface, and began from PET-MAD's relaxed structure. Atoms count from 1.", "cell": [[7.6993, 0.0, 0.0], [0.0, 7.6993, 0.0], [0.0, 0.0, 58.937]], "boundary_z": 38.38, "held_atoms": [1, 2, 9, 10, 17, 18, 25, 26, 33, 34, 35, 36, 37, 38, 39, 40, 143, 144, 146, 147, 148, 149, 154, 155, 157, 158, 159, 160], "clean": ["Si 3.558 3.859 7.873", "Si 3.905 5.785 9.158", "Si 5.826 1.935 10.518", "Si 5.789 3.859 11.877", "Si 0.015 0.010 13.238", "Si 0.017 1.935 14.599", "Si 1.942 5.784 15.960", "Si 1.942 0.009 17.321", "Si 3.558 0.010 7.871", "Si 3.905 1.934 9.159", "Si 5.826 5.784 10.518", "Si 5.789 0.010 11.878", "Si 0.015 3.859 13.238", "Si 0.017 5.784 14.599", "Si 1.942 1.934 15.960", "Si 1.942 3.859 17.322", "Si 7.407 3.860 7.876", "Si 0.057 5.785 9.161", "Si 1.977 1.935 10.519", "Si 1.940 3.860 11.879", "Si 3.865 0.010 13.239", "Si 3.867 1.935 14.600", "Si 5.792 5.784 15.960", "Si 5.792 0.009 17.321", "Si 7.407 0.011 7.877", "Si 0.057 1.935 9.160", "Si 1.977 5.784 10.519", "Si 1.940 0.010 11.879", "Si 3.865 3.859 13.239", "Si 3.867 5.784 14.600", "Si 5.792 1.934 15.960", "Si 5.792 3.859 17.322", "H 2.086 3.859 7.664", "H 4.129 3.859 6.501", "H 2.086 0.010 7.659", "H 4.132 0.010 6.502", "H 0.270 3.860 6.501", "H 5.933 3.861 7.679", "H 5.932 0.012 7.684", "H 0.266 0.010 6.500", "Si 3.867 3.859 18.683", "Si 3.867 5.784 20.044", "Si 5.792 1.933 21.404", "Si 5.792 3.858 22.764", "Si 0.018 0.009 24.129", "Si 0.018 1.936 25.489", "Si 1.943 5.779 26.847", "Si 1.943 0.006 28.202", "Si 3.868 3.860 29.581", "Si 3.867 0.009 18.682", "Si 3.867 1.933 20.043", "Si 5.792 5.784 21.405", "Si 5.792 0.009 22.767", "Si 0.018 3.857 24.124", "Si 0.018 5.780 25.487", "Si 1.943 1.936 26.850", "Si 1.943 3.859 28.217", "Si 3.868 0.005 29.560", "Si 0.018 3.859 18.683", "Si 0.018 5.784 20.044", "Si 1.942 1.933 21.404", "Si 1.942 3.858 22.764", "Si 3.867 0.009 24.129", "Si 3.867 1.936 25.489", "Si 5.792 5.779 26.847", "Si 5.792 0.006 28.202", "Si 0.018 3.860 29.581", "Si 0.018 0.009 18.682", "Si 0.018 1.933 20.043", "Si 1.942 5.784 21.405", "Si 1.942 0.009 22.767", "Si 3.867 3.857 24.124", "Si 3.867 5.780 25.487", "Si 5.792 1.936 26.850", "Si 5.792 3.859 28.217", "Si 0.018 0.005 29.560", "Si 3.868 5.793 30.936", "Si 5.792 1.918 32.286", "Si 5.792 3.852 33.621", "Si 0.018 0.026 35.060", "Si 0.018 1.956 36.416", "Si 1.943 4.908 37.554", "Si 3.868 1.921 30.927", "Si 5.792 5.797 32.298", "Si 5.792 0.013 33.684", "Si 0.018 3.820 34.972", "Si 0.018 5.747 36.340", "Si 1.943 2.476 37.736", "Si 0.018 5.793 30.936", "Si 1.943 1.918 32.286", "Si 1.943 3.851 33.621", "Si 3.868 0.026 35.060", "Si 3.868 1.956 36.416", "Si 5.793 4.908 37.555", "Si 0.018 1.921 30.927", "Si 1.943 5.797 32.299", "Si 1.943 0.013 33.684", "Si 3.868 3.820 34.972", "Si 3.868 5.747 36.341", "Si 5.792 2.475 37.736", "Ti 0.018 6.099 39.031", "Ti 1.943 6.933 41.613", "Ti 1.943 2.291 40.561", "Si 0.018 0.567 40.462", "Si 1.943 4.845 40.227", "Si 1.943 0.226 38.945", "Si 0.018 3.559 39.370", "Ti 0.018 1.436 42.909", "Ti 1.943 5.262 44.535", "Ti 0.018 4.492 41.888", "Si 0.018 3.557 44.438", "Si 1.943 0.146 44.112", "Si 1.943 3.149 42.990", "Si 0.018 6.550 43.343", "Ti 3.868 6.099 39.031", "Ti 5.792 6.933 41.613", "Ti 5.793 2.291 40.560", "Si 3.868 0.567 40.462", "Si 5.793 4.845 40.227", "Si 5.792 0.225 38.945", "Si 3.868 3.559 39.371", "Ti 3.868 1.436 42.909", "Ti 5.793 5.262 44.535", "Ti 3.867 4.492 41.888", "Si 3.868 3.557 44.438", "Si 5.793 0.146 44.111", "Si 5.793 3.149 42.990", "Si 3.868 6.550 43.343", "Ti 1.943 2.208 45.552", "Ti 0.018 4.408 46.861", "Ti 0.018 7.451 45.845", "Si 1.943 6.110 46.969", "Si 0.018 1.820 47.286", "Ti 5.792 2.208 45.552", "Ti 3.868 4.408 46.861", "Ti 3.868 7.451 45.845", "Si 5.793 6.110 46.969", "Si 3.868 1.820 47.286", "Ti 1.943 5.149 49.510", "Ti 1.943 0.538 48.501", "Si 0.018 6.525 48.433", "Si 1.943 3.115 48.041", "Ti 0.018 7.388 50.852", "Ti 1.943 3.520 52.437", "Ti 0.018 2.761 49.760", "Si 0.018 1.816 52.369", "Si 1.943 6.098 52.033", "Si 1.943 1.393 50.919", "Si 0.018 4.810 51.255", "Ti 5.793 5.149 49.510", "Ti 5.793 0.538 48.501", "Si 3.868 6.525 48.433", "Si 5.793 3.115 48.040", "Ti 3.868 7.388 50.852", "Ti 5.793 3.520 52.437", "Ti 3.868 2.761 49.760", "Si 3.868 1.816 52.369", "Si 5.793 6.098 52.033", "Si 5.793 1.393 50.919", "Si 3.868 4.810 51.255"], "doped": ["Si 3.558 3.859 7.747", "Si 3.905 5.785 9.033", "Si 5.828 1.933 10.393", "Si 5.802 3.857 11.753", "Si 0.031 0.006 13.115", "Si 0.041 1.930 14.476", "Si 1.968 5.778 15.838", "Si 1.977 0.003 17.199", "Si 3.558 0.010 7.746", "Si 3.905 1.934 9.033", "Si 5.828 5.783 10.393", "Si 5.802 0.008 11.754", "Si 0.031 3.856 13.114", "Si 0.041 5.780 14.476", "Si 1.969 1.929 15.838", "Si 1.977 3.853 17.200", "Si 7.407 3.860 7.750", "Si 0.057 5.785 9.035", "Si 1.980 1.933 10.394", "Si 1.953 3.857 11.754", "Si 3.880 0.006 13.115", "Si 3.891 1.930 14.477", "Si 5.819 5.778 15.837", "Si 5.827 0.003 17.198", "Si 7.407 0.011 7.751", "Si 0.057 1.935 9.035", "Si 1.980 5.783 10.394", "Si 1.953 0.008 11.754", "Si 3.880 3.856 13.115", "Si 3.891 5.780 14.476", "Si 5.819 1.929 15.838", "Si 5.827 3.853 17.199", "H 2.086 3.859 7.539", "H 4.129 3.859 6.376", "H 2.086 0.010 7.534", "H 4.132 0.010 6.376", "H 0.270 3.860 6.375", "H 5.933 3.861 7.554", "H 5.932 0.012 7.559", "H 0.266 0.010 6.375", "Si 3.905 3.851 18.561", "Si 3.913 5.776 19.922", "Si 5.839 1.923 21.284", "Si 5.847 3.847 22.645", "Si 0.079 -0.002 24.008", "Si 0.086 1.923 25.370", "Si 2.009 5.763 26.733", "Si 2.013 -0.010 28.090", "Si 3.960 3.850 29.455", "Si 3.905 0.001 18.560", "Si 3.913 1.925 19.921", "Si 5.840 5.774 21.286", "Si 5.848 -0.001 22.649", "Si 0.078 3.844 24.002", "Si 0.089 5.767 25.362", "Si 2.010 1.923 26.738", "Si 2.019 3.844 28.108", "Si 3.951 -0.019 29.432", "Si 0.054 3.851 18.562", "Si 0.063 5.776 19.924", "Si 1.992 1.923 21.282", "Si 2.000 3.846 22.643", "Si 3.925 -0.003 24.012", "Si 3.933 1.923 25.374", "Si 5.867 5.766 26.720", "Si 5.874 -0.013 28.079", "Si 0.093 3.846 29.474", "Si 0.054 0.001 18.561", "Si 0.062 1.925 19.923", "Si 1.991 5.774 21.284", "Si 2.000 0.000 22.646", "Si 3.925 3.845 24.007", "Si 3.932 5.768 25.370", "Si 5.864 1.922 26.732", "Si 5.877 3.851 28.092", "Si 0.091 -0.010 29.454", "Si 3.957 5.777 30.822", "Si 5.864 1.888 32.193", "Si 5.848 3.829 33.522", "Si 0.196 0.062 34.904", "Si 0.095 1.948 36.342", "Si 1.961 4.907 37.532", "Si 3.978 1.903 30.779", "Si 5.873 5.780 32.203", "Si 5.899 -0.015 33.612", "Si 0.113 3.746 34.797", "Si 0.367 5.716 36.021", "Si 1.987 2.468 37.706", "Si 0.099 5.777 30.835", "Si 2.064 1.912 32.122", "Si 2.056 3.815 33.488", "Si 3.959 0.008 34.989", "Si 3.906 1.931 36.359", "Si 5.551 4.785 37.634", "Si 0.094 1.907 30.824", "Si 2.035 5.783 32.188", "Si 2.093 0.034 33.529", "Si 3.937 3.804 34.915", "Si 3.778 5.736 36.288", "Si 5.841 2.417 37.675", "Ti -0.065 6.124 38.970", "Ti 1.911 6.937 41.602", "Ti 1.887 2.298 40.537", "Si -0.018 0.564 40.453", "Si 1.890 4.856 40.218", "Si 1.893 0.215 38.929", "Si -0.028 3.578 39.359", "Ti -0.010 1.441 42.904", "Ti 1.921 5.268 44.530", "Ti -0.024 4.503 41.883", "Si -0.003 3.561 44.435", "Si 1.919 0.152 44.109", "Si 1.916 3.156 42.975", "Si -0.004 6.558 43.343", "Ti 3.816 6.099 39.035", "Ti 5.770 6.941 41.623", "Ti 5.760 2.301 40.568", "Si 3.825 0.583 40.474", "Si 5.757 4.856 40.211", "Si 5.694 0.253 38.988", "Si 3.822 3.551 39.388", "Ti 3.837 1.442 42.913", "Ti 5.772 5.269 44.530", "Ti 3.845 4.502 41.880", "Si 3.846 3.565 44.435", "Si 5.768 0.153 44.112", "Si 5.764 3.151 42.990", "Si 3.841 6.557 43.340", "Ti 1.926 2.215 45.547", "Ti 0.003 4.411 46.859", "Ti 0.000 7.455 45.844", "Si 1.928 6.111 46.967", "Si 0.006 1.824 47.283", "Ti 5.772 2.215 45.550", "Ti 3.855 4.411 46.859", "Ti 3.847 7.454 45.843", "Si 5.778 6.114 46.966", "Si 3.855 1.822 47.285", "Ti 1.939 5.151 49.510", "Ti 1.934 0.540 48.499", "Si 0.009 6.527 48.432", "Si 1.932 3.118 48.038", "Ti 0.018 7.388 50.852", "Ti 1.943 3.520 52.437", "Ti 0.014 2.761 49.759", "Si 0.018 1.816 52.369", "Si 1.943 6.098 52.034", "Si 1.943 1.393 50.920", "Si 0.018 4.810 51.255", "Ti 5.787 5.151 49.510", "Ti 5.784 0.541 48.500", "Si 3.859 6.527 48.432", "Si 5.782 3.117 48.040", "Ti 3.868 7.388 50.852", "Ti 5.793 3.520 52.437", "Ti 3.862 2.761 49.760", "Si 3.868 1.816 52.369", "Si 5.793 6.098 52.034", "Si 5.793 1.393 50.920", "Si 3.868 4.810 51.255", "O -0.947 5.831 37.064"]}, "notes_on_the_results": {"warnings": ["Inside TiSi, r²SCAN puts O 0.21 eV lower in place of Si, so the main value from there isn't counted from its lowest site."]}, "run_times": ["r²SCAN relaxation in our DFT code, 45 runs (160 to 321 atoms): 176 to 1,257 s each on 16 vCPUs (AMD EPYC, Intel Xeon).", "search of the dopant's sites with the learned potential PET-MAD (160 atoms): 880 s on 16 vCPUs (AMD EPYC).", "r²SCAN single point in our DFT code, 25 runs (2 to 321 atoms): 3 to 680 s each on 16 vCPUs (AMD EPYC).", "HSE06 single point in our DFT code, 8 runs (160 to 161 atoms): 288 to 526 s each on 32 vCPUs (AMD EPYC).", "r²SCAN band edges of a bulk crystal in our DFT code, 2 runs (2 atoms): 5 s each on 16 vCPUs (AMD EPYC).", "HSE06 band edges of a bulk crystal in our DFT code (2 atoms): 7 s on 16 vCPUs (AMD EPYC)."]}